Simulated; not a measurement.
{"formula": "Ba2InTiS5", "space_group": "Cmc2_1", "property": "lattice thermal conductivity", "of": {"temperature_K": 600}, "method": {"name": "the phonons' Boltzmann equation with three-phonon, four-phonon and isotope scattering but none by spins, and wave-like tunnelling between branches, on forces from r²SCAN+rVV10", "program": "The DFT code, phono3py 4.13 and FourPhonon 1.3, with our own scripts for the force constants", "known_error": "In our test of r²SCAN near 300 K on 7 crystals with such strongly damped phonons, it was typically a factor of 1.4 from the measured value, and mostly too low. None of those was a metal or a magnet, or held hydrogen."}, "notes": ["The crystal is taken as perfectly ordered, and any mixing of its elements on one kind of site, as in a solid solution, would usually lower the conductivity, and greatly if their masses differ widely.", "The conductivity is a mean over directions, for the perfect lattice as it is at 0 K, whether or not that survives to this temperature.", "The force constants were fitted to the forces in 78 randomly displaced supercells, with Born charges found by perturbation theory with PBEsol+U, on the crystal as relaxed in that, with a U of 4 eV on Ti.", "The forces are those of the antiferromagnetic state that was calculated, at 0 K. Heat that the spins carry is left out, and so is their scattering of phonons. That scattering would lower the lattice's part, above all where the spins are disordered. In our test at 300 K, MnF₂, MnO and MnTe, and NiO and Fe₂O₃ with a U, came out at 0.7 to 1.4 times their measured conductivities, but Cr₂O₃ at 3.4 times.", "The strongest bonds set the cubic forces' share, which says little of a loosely held atom.", "The carriers' medians are weighted by the heat that each mode carries, and that of the free path needn't be the product of the other two. These medians follow whichever modes still carry the heat, so more scattering can raise them.", "Branches are counted from the lowest at each wavevector.", "The phonons' mesh has 390 wavevectors, and a listed mode's share of the heat is that of all its equivalent wavevectors together. The modes nearest Γ also stand for the longer waves that the mesh misses, so their shares, and those of the lowest frequencies, depend on the mesh.", "Tunnelling between branches is in the conductivity, and is left out of the shares of the heat and of the medians.", "An element's sites are numbered in the order in which the structure lists them.", "The heat capacity and the diffusivity too are the vibrations' alone.", "Wavevectors q are in the reciprocal axes of the conventional cell.", "The remaining notes are on the crystal's structure and ground state.", "Without a U, the gap in r²SCAN+rVV10 of a compound with moments on an open d shell can be several times too narrow.", "r²SCAN+rVV10 can choose the wrong magnetic order, or give one to a crystal that really has none."], "caution": "Some of these results are doubtful; see the notes after them.", "values": {"conductivity_W_per_m_K": 0.85, "conductivity_by_axis_W_per_m_K": {"a": 1.2, "b": 0.62, "c": 0.76}, "isotopically_pure_conductivity_W_per_m_K": 0.85, "conductivity_in_100_nm_grains_W_per_m_K": 0.72, "conductivity_by_axis_within_one_100_nm_grain_W_per_m_K": {"a": 1.0, "b": 0.53, "c": 0.61}, "frequency_below_which_heat_is_carried_in_100_nm_grains_cm-1": {"50%": 42, "90%": 151}, "percent_of_heat_by_the_lowest_three_branches_in_100_nm_grains": 60, "lattice_thermal_diffusivity_mm2_per_s": 0.53, "isochoric_heat_capacity_MJ_per_m3_K": 1.62, "heat_carriers": {"median_free_path_nm": 16, "median_speed_km_per_s": 2.3, "median_lifetime_ps": 4.9, "percent_of_heat_capacity_that_carries_half_the_heat": 0.47}, "frequency_below_which_heat_is_carried_cm-1": {"50%": 38, "90%": 130}, "percent_of_heat_by_frequency_cm-1": {"0 to 25": 30, "25 to 50": 38, "50 to 75": 14, "75 to 100": 6, "100 to 125": 3, "125 to 150": 1, "150 to 175": 2, "175 to 200": 2, "200 to 225": 1, "over 225": 4}, "percent_of_heat_by_branch": {"1": 23, "2": 22, "3": 22, "4": 5, "5": 5, "6": 1, "7 to 54": 22}, "modes_that_carry_the_most_heat": [{"branch": 3, "at": "q = (0, 0, 1/5)", "equivalent_wavevectors": 2, "frequency_cm-1": 23, "speed_km_per_s": 4.2, "lifetime_ps": 26, "percent_of_heat": 5.2}, {"branch": 1, "at": "q = (1/13, 0, 0)", "equivalent_wavevectors": 2, "frequency_cm-1": 17, "speed_km_per_s": 2.7, "lifetime_ps": 30, "percent_of_heat": 3.2}, {"branch": 2, "at": "q = (0, 1/3, 0)", "equivalent_wavevectors": 2, "frequency_cm-1": 17, "speed_km_per_s": 2.6, "lifetime_ps": 32, "percent_of_heat": 3.1}, {"branch": 1, "at": "q = (1/13, 0, 1/5)", "equivalent_wavevectors": 4, "frequency_cm-1": 20, "speed_km_per_s": 2.3, "lifetime_ps": 23, "percent_of_heat": 2.9}, {"branch": 3, "at": "q = (1/13, 1/3, 0)", "equivalent_wavevectors": 4, "frequency_cm-1": 39, "speed_km_per_s": 4.1, "lifetime_ps": 6.7, "percent_of_heat": 2.8}, {"branch": 3, "at": "q = (1/13, 0, 0)", "equivalent_wavevectors": 2, "frequency_cm-1": 30, "speed_km_per_s": 4.5, "lifetime_ps": 9.1, "percent_of_heat": 2.7}, {"branch": 3, "at": "q = (1/13, 1/3, 1/5)", "equivalent_wavevectors": 8, "frequency_cm-1": 45, "speed_km_per_s": 3.8, "lifetime_ps": 4.4, "percent_of_heat": 2.7}, {"branch": 2, "at": "q = (1/13, 0, 1/5)", "equivalent_wavevectors": 4, "frequency_cm-1": 21, "speed_km_per_s": 2.5, "lifetime_ps": 16, "percent_of_heat": 2.4}], "heat_capacity_weighted_anharmonic_linewidth_percent_of_frequency": 7.0, "that_linewidth_without_four_phonon_scattering_percent": 4.2, "cubic_forces_at_classical_thermal_displacements_percent_of_harmonic": 28, "four_phonon_percent_of_heat_carrying_phonons_scattering": 15, "tunnelling_percent_of_conductivity": 24}, "structure": {"cell": {"a": 4.032, "b": 17.67, "c": 12.64}, "sites": [["Ba", "4a", 0, 0.1189, 0], ["Ba", "4a", 0, 0.1391, 0.3855], ["In", "4a", 0, 0.4459, 0.2423], ["Ti", "4a", 0, 0.2164, 0.6698], ["S", "4a", 0, 0.0561, 0.631], ["S", "4a", 0, 0.2901, 0.0493], ["S", "4a", 0, 0.31, 0.3066], ["S", "4a", 0, 0.3477, 0.6873], ["S", "4a", 0, 0.4948, 0.9129]], "relaxed_in": "r²SCAN+rVV10", "starting_structure": "a calculated one from the Alexandria database"}, "ground_state": {"method": "r²SCAN+rVV10", "program": "dft", "energy_above_hull_meV_per_atom": 50, "magnetic_order": "antiferromagnetic"}, "notes_on_the_results": {"notes": ["The conductivity would be 17% higher without four-phonon scattering, and unchanged in the relaxation-time approximation.", "Our own correction for the longest sound waves, which phono3py's mesh samples poorly, gives 13% of the conductivity.", "The grains' walls are taken to scatter every phonon. The conductivity in grains includes 0.20 W/(m K) of tunnelling, which was calculated again with the walls' scattering added to the modes' widths. The values by axis within one grain include tunnelling.", "Tunnelling isn't calculated again for the mean values without four-phonon scattering and with one isotope of each element, but is held at 0.20 W/(m K).", "By the fitted force constants, the lowest optical mode at Γ is 52 cm⁻¹, moving the atoms mostly along b, with 69% of its kinetic energy on Ba (36% on Ba2 and 33% on Ba1), 17% on In and 14% on S; and the lowest mode of the waves that double the cell, at q = (0, 0, 1/2), is 31 cm⁻¹, moving the atoms mostly along b, with 49% of its kinetic energy on Ba (26% on Ba2 and 24% on Ba1), 24% on S and 20% on In. Under 40 cm⁻¹ the fit can be off by tens of cm⁻¹, and can hide a weak instability. A mode can be low because its atoms are heavy, so these shares needn't show which atom is held most loosely.", "At 600 K its phonons are strongly damped. Heat then also shifts their frequencies, which is left out, and can change the value by a third or more.", "A separate calculation of its harmonic spectrum, by frozen waves, found no imaginary mode at its own wavevectors."]}, "run_times": {"this_property": ["Drawing of randomly displaced supercells: 2 s on 4 vCPUs (AMD EPYC).", "r²SCAN+rVV10 single point, 82 runs (spin-polarised): from 22 s (54 atoms, 2×2×2 k-mesh) to 4.0 min (90 atoms, 2×2×2 k-mesh) on 16 vCPUs, summing to 97 min.", "PBEsol+U single point, 4 runs (18 atoms, spin-polarised): from 28 s (20 k-points, light settings) to 67 s (24 k-points) on 4 vCPUs (Intel Xeon), summing to 2.7 min.", "PBEsol+U single point (18 atoms, 120 k-points, spin-polarised): 44 s on 16 vCPUs (Intel Xeon).", "PBEsol+U search for the lowest filling of the orbitals, 2 runs (18 atoms, 10 k-points, spin-polarised, light settings): 44 s to 3.4 min each on 4 vCPUs (Intel Xeon).", "PBEsol+U relaxation (18 atoms, 24 k-points, spin-polarised, 7 steps): 16 s on 16 vCPUs (AMD EPYC).", "PBEsol+U single point with band energies, 2 runs (18 atoms, 120 k-points, spin-polarised): 14 s (bands at 6 k-points) and 40 s (bands at 63 k-points) on 16 vCPUs.", "PBEsol+U DFPT permittivity and Born charges with their ground state (18 atoms, 40 k-points, 384-point k-mesh for the field's response in a reduced basis, spin-polarised): 15 min on 32 vCPUs (Intel Xeon).", "phono3py and FourPhonon, phonon Boltzmann transport with three-phonon scattering and randomly sampled four-phonon processes, after a fit of force constants to given forces (18 atoms, 390 three-phonon q-points): 5.1 min on 16 vCPUs (AMD EPYC).", "Together these used 36 vCPU-hours."]}}